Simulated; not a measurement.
{"formula": "C12H8CoN8", "space_group": "P-1", "property": "electric field gradients and quadrupole couplings", "method": {"name": "r²SCAN+rVV10", "program": "dft", "known_error": "In our tests on 74 crystals, none a known magnet or with a U, 83 quadrupole couplings lay typically 10% from the measured ones, but small ones can be far off, and in four salts with nearly degenerate d orbitals Fe's Mössbauer splittings were mostly 1.6 to 3 times too large."}, "notes": ["The gradients are for atoms at rest. Vzz is the tensor's principal value of largest size. A coupling is the size of eQVzz/h, for the isotope's tabulated quadrupole moment Q (Stone, IAEA, INDC(NDS)-0833, 2021). A site's number counts its element's sites in the structure's order.", "The gradients are those of the magnetic state, whose order, uneven filling of the orbitals or slight distortion can give a site a gradient or an asymmetry that the structure's symmetry forbids. Where it makes a site's atoms differ, the largest is given. An NQR line leaves out the hyperfine field of that order, which would split it.", "Our tests had no ²H, and no ¹⁴N in a molecule. Where water or a CH₃, NH₃ or NH₄ group turns, a measured coupling is an average, and can be far smaller.", "The remaining notes are on the crystal's structure and ground state.", "r²SCAN makes azides too stable beside N₂. So an azide can seem stable though the real one would release energy by giving off N₂.", "Without a U, the gap in r²SCAN+rVV10 of a compound with moments on an open d shell can be several times too narrow.", "r²SCAN+rVV10 can choose the wrong magnetic order, or give one to a crystal that really has none."], "caution": "Some of these results are doubtful; see the notes after them.", "values": {"sites": {"Co": {"Vzz_1e21_V_per_m2": 11.5, "asymmetry": 0.14, "Vzz_axis": "at 57° to its shortest bond (to N)", "isotope": "59Co", "quadrupole_coupling_size_MHz": 117, "highest_NQR_line_MHz": 24.9}, "C1": {"Vzz_1e21_V_per_m2": 3.31, "asymmetry": 0.7}, "C2": {"Vzz_1e21_V_per_m2": 2.94, "asymmetry": 0.14}, "C3": {"Vzz_1e21_V_per_m2": -2.23, "asymmetry": 0.95}, "C4": {"Vzz_1e21_V_per_m2": 3.15, "asymmetry": 0.71}, "C5": {"Vzz_1e21_V_per_m2": -2.2, "asymmetry": 0.94}, "C6": {"Vzz_1e21_V_per_m2": 3.71, "asymmetry": 0.14}, "C7": {"Vzz_1e21_V_per_m2": 2.81, "asymmetry": 0.12}, "C8": {"Vzz_1e21_V_per_m2": 2.97, "asymmetry": 0.12}, "C9": {"Vzz_1e21_V_per_m2": 2.89, "asymmetry": 0.13}, "C10": {"Vzz_1e21_V_per_m2": 3.84, "asymmetry": 0.13}, "C11": {"Vzz_1e21_V_per_m2": 2.94, "asymmetry": 0.4}, "C12": {"Vzz_1e21_V_per_m2": 3.05, "asymmetry": 0.36}, "N1": {"Vzz_1e21_V_per_m2": -6.75, "asymmetry": 0.08, "isotope": "14N", "quadrupole_coupling_size_MHz": 3.33, "highest_NQR_line_MHz": 2.57}, "N2": {"Vzz_1e21_V_per_m2": -6.99, "asymmetry": 0.13, "isotope": "14N", "quadrupole_coupling_size_MHz": 3.45, "highest_NQR_line_MHz": 2.7}, "N3": {"Vzz_1e21_V_per_m2": 6.51, "asymmetry": 0.14, "isotope": "14N", "quadrupole_coupling_size_MHz": 3.22, "highest_NQR_line_MHz": 2.52}, "N4": {"Vzz_1e21_V_per_m2": -0.89, "asymmetry": 0.13, "isotope": "14N", "quadrupole_coupling_size_MHz": 0.439, "highest_NQR_line_MHz": 0.344}, "N5": {"Vzz_1e21_V_per_m2": -1.97, "asymmetry": 0.32, "isotope": "14N", "quadrupole_coupling_size_MHz": 0.976, "highest_NQR_line_MHz": 0.81}, "N6": {"Vzz_1e21_V_per_m2": 4.37, "asymmetry": 0.32, "isotope": "14N", "quadrupole_coupling_size_MHz": 2.16, "highest_NQR_line_MHz": 1.79}, "N7": {"Vzz_1e21_V_per_m2": 3.98, "asymmetry": 0.35, "isotope": "14N", "quadrupole_coupling_size_MHz": 1.97, "highest_NQR_line_MHz": 1.65}, "N8": {"Vzz_1e21_V_per_m2": -1.0, "asymmetry": 0.07, "isotope": "14N", "quadrupole_coupling_size_MHz": 0.494, "highest_NQR_line_MHz": 0.379}, "H1": {"Vzz_1e21_V_per_m2": 2.84, "asymmetry": 0.06, "isotope": "2H", "quadrupole_coupling_size_MHz": 0.196, "highest_NQR_line_MHz": 0.15}, "H2": {"Vzz_1e21_V_per_m2": 2.78, "asymmetry": 0.06, "isotope": "2H", "quadrupole_coupling_size_MHz": 0.192, "highest_NQR_line_MHz": 0.147}, "H3": {"Vzz_1e21_V_per_m2": 2.83, "asymmetry": 0.09, "isotope": "2H", "quadrupole_coupling_size_MHz": 0.195, "highest_NQR_line_MHz": 0.151}, "H4": {"Vzz_1e21_V_per_m2": 2.77, "asymmetry": 0.06, "isotope": "2H", "quadrupole_coupling_size_MHz": 0.191, "highest_NQR_line_MHz": 0.146}, "H5": {"Vzz_1e21_V_per_m2": 2.91, "asymmetry": 0.06, "isotope": "2H", "quadrupole_coupling_size_MHz": 0.201, "highest_NQR_line_MHz": 0.154}, "H6": {"Vzz_1e21_V_per_m2": 2.79, "asymmetry": 0.07, "isotope": "2H", "quadrupole_coupling_size_MHz": 0.193, "highest_NQR_line_MHz": 0.148}, "H7": {"Vzz_1e21_V_per_m2": 2.81, "asymmetry": 0.06, "isotope": "2H", "quadrupole_coupling_size_MHz": 0.194, "highest_NQR_line_MHz": 0.148}, "H8": {"Vzz_1e21_V_per_m2": 2.79, "asymmetry": 0.07, "isotope": "2H", "quadrupole_coupling_size_MHz": 0.193, "highest_NQR_line_MHz": 0.148}}}, "structure": {"cell": {"a": 6.747, "b": 9.889, "c": 10.356, "alpha": 110.93, "beta": 102.63, "gamma": 104.68}, "sites": [["Co", "2i", 0.0885, 0.3822, 0.3946], ["C", "2i", -0.0072, 0.2959, 0.0636], ["C", "2i", 0.097, 0.8055, 0.0869], ["C", "2i", 0.1647, 0.8989, 0.8774], ["C", "2i", 0.1568, 0.866, 0.5201], ["C", "2i", 0.2029, 0.9426, 0.7654], ["C", "2i", 0.2202, 0.9588, 0.1317], ["C", "2i", 0.2581, 0.01, 0.0259], ["C", "2i", 0.2785, 0.017, 0.5474], ["C", "2i", 0.3275, 0.098, 0.8035], ["C", "2i", 0.3632, 0.1337, 0.6887], ["C", "2i", 0.383, 0.1666, 0.0614], ["C", "2i", 0.4141, 0.2093, 0.9539], ["N", "2i", 0.0387, 0.7492, 0.8339], ["N", "2i", 0.1179, 0.8293, 0.6257], ["N", "2i", 0.1548, 0.5125, 0.6176], ["N", "2i", 0.2, 0.4747, 0.7147], ["N", "2i", 0.2414, 0.4394, 0.8093], ["N", "2i", 0.3049, 0.5656, 0.3788], ["N", "2i", 0.3473, 0.2974, 0.4392], ["N", "2i", 0.4794, 0.6323, 0.4699], ["H", "2i", 0.0618, 0.7608, 0.1641], ["H", "2i", 0.0969, 0.416, 0.1028], ["H", "2i", 0.0892, 0.7727, 0.4098], ["H", "2i", 0.2878, 0.0426, 0.2466], ["H", "2i", 0.3026, 0.0412, 0.4569], ["H", "2i", 0.4502, 0.2508, 0.1762], ["H", "2i", 0.458, 0.2518, 0.7135], ["H", "2i", 0.5058, 0.3288, 0.9811]], "relaxed_in": "r²SCAN+rVV10", "starting_structure": "a measured one from the Crystallography Open Database"}, "ground_state": {"method": "r²SCAN+rVV10", "program": "dft", "energy_above_hull_meV_per_atom": 274, "magnetic_order": "antiferromagnetic"}, "notes_on_the_results": {"notes": ["By Löwdin's projections, Co's d orbitals hold 7.29 electrons, and dxy + dx²−y² − (dxz + dyz)/2 − dz² is +0.38, with z along the axis of Vzz. These counts move charge from anions to cations, so they compare only between sites with like neighbours, and to about 0.03 electron. A positive imbalance makes Vzz more positive, but uneven p orbitals, which aren't counted, often outweigh it.", "Where the asymmetry is near 1, Vzz's sign and axis say little.", "The remaining notes are on the crystal's structure and ground state.", "Its volume ends 6% smaller than in the measured structure from which it began. The calculation leaves out thermal and zero-point expansion."]}, "run_times": {"this_property": ["r²SCAN+rVV10 single point with electric field gradients (116 atoms, 48 k-points, spin-polarised): 7.4 min on 16 vCPUs (AMD EPYC).", "r²SCAN+rVV10 single point (116 atoms, 48 k-points, spin-polarised): 11 min on 16 vCPUs (AMD EPYC).", "Together these used 4.8 vCPU-hours."]}}